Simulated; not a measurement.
{"formula": "BaC2", "space_group": "C2/c", "property": "point defect", "of": {"defect": "Ba vacancy"}, "method": {"name": "r²SCAN supercell at one k-point, searched from several starting structures in PBEsol, corrected for its size, and set against HSE06's band edges", "program": "VASP 6.6.1, with our DFT code for the band edges and the permittivity, and pydefect 0.10.1 for the correction"}, "notes": ["Charges from +2 to −2 were calculated, in a supercell of 48 atoms whose images lie 9.6 Å apart. There, at one mean-value k-point, away from Γ, VASP relaxed twelve defect structures with PBEsol, and then, with r²SCAN, the best at each charge that the defect held. A relaxation stops, often at its first step in the second functional, once it is predicted to gain under 4 meV more in the first or 8 meV in the second, and that gain is counted. One that runs out of steps may have up to 50 meV left. The size correction (after Kumagai and Oba) uses a static permittivity of 9.8 to 10.1 by axis.", "The remaining notes are on the crystal's structure and ground state.", "The gap in r²SCAN is typically 20 to 30% too narrow, by our tests."], "caution": "Some of these results are doubtful; see the notes after them.", "structure": {"cell": {"a": 7.572, "b": 4.78, "c": 8.185, "beta": 108.81}, "sites": [["Ba", "4e", 0, 0.1864, 0.25], ["C", "8f", 0.2323, 0.3495, 0.9472]], "relaxed_in": "r²SCAN", "starting_structure": "a calculated one from the Materials Project"}, "values": {"stable_charges": null, "transition_levels": null, "formation_energy_with_fermi_level_at_valence_band_top_eV": null, "formation_energy_with_fermi_level_in_mid_gap_eV": null}, "ground_state": {"method": "r²SCAN", "program": "our DFT code", "energy_above_hull_meV_per_atom": 44, "magnetic_order": "none"}, "notes_on_the_results": {"notes": ["The band edges are HSE06's, by our DFT code, 3.3 eV apart. Aligned by the mean electrostatic potential, HSE06's valence-band top lies 0.67 eV below r²SCAN's, and its conduction-band bottom 0.28 eV above r²SCAN's, whose gap is 2.31 eV with the supercell's settings. Unless it is said below, a deep level stays put while those edges move, so its depth changes by that edge's shift.", "The defect's levels aren't settled, since at a charge of 0 a run didn't finish or didn't settle.", "The study goes on without counting those runs of the defect, so none of the numbers below is settled. That leaves no calculated state at a charge of 0, though one there may be stable. It may lie far lower, so any formation energy below may be far too high, and any charge beyond those that were calculated is a guess. As the Fermi level rises through the gap, the defect's charge goes from 0 to −1, then −2. (0/−1) isn't settled: at a charge of 0, a state that holds its hole may be missing. (−1/−2) lies 1.28 eV above the valence-band top and 1.98 eV below the conduction-band bottom. It isn't known whether the defect can turn positive.", "At a charge of −1, with one unpaired electron and 66% of the atoms' spin on eight C, its 10 nearest C (at first 2.96 to 3.56 Å away) move by 0.1 to 0.5 Å outwards. At a charge of −2, its 10 nearest C (at first 2.96 to 3.56 Å away) move by 0.1 to 0.6 Å outwards.", "Formation energy, not settled: 7.34 eV with the Fermi level in mid-gap (9.07 eV or less at the valence-band top and 4.08 eV at the conduction-band bottom), under the conditions of growth that favour the defect most, with a chemical potential, counted from the element at 0 K, of −0.12 eV for Ba, in equilibrium with solid Ba₂C₃ from our own calculations and solid BaC₆ from the Materials Project. These energies put the crystal 44 meV per atom above its competing phases of other formulas, so it is taken as level with them, which narrows the chemical potentials' range or fixes them.", "At a charge of −1 the defect can capture an electron from the conduction-band bottom, which frees 1.98 eV. Its luminescence isn't settled, since its levels aren't, so these numbers are only for information. The atoms then move, by 1.8 amu^½ Å in mass-weighted distance, and give 0.37 eV to phonons, so the emission peaks at 1.61 eV. Of that relaxation, 0.29 eV is the correction for the cell's size, mostly for the ions' polarisation beyond it. The motion and its forces are only those within the cell. By the forces that set off that motion, the phonons' mean energy is 34 meV, and so the Huang–Rhys factor is 11. That makes the band 0.26 eV wide at half its height in the cold, and 0.35 eV at 300 K. The two states' parabolas cross 1.8 eV up, which is the classical barrier to capture without light. Any error in HSE06's gap passes into these energies.", "These further numbers aren't settled. By r²SCAN's own states, at +1, −1 and −2, (+1/−1) lies 0.08 eV above the valence-band top. A carrier in a wide orbital is counted from its band edge there, and moves with it from r²SCAN to HSE06. The energy of so spread a hole depends on the cell. At its one k-point, the perfect crystal's highest filled level lies 0.02 eV below the valence-band top."], "on_the_method": {"known_error": "This sort of defect wasn't checked systematically, but donors' levels deeper than 0.1 eV were 0.4 eV from measured ones on average, and anion vacancies' 0.6 eV; formation energies were 0.5 eV off for Schottky and Frenkel pairs, nearly all in halides, and a like calculation of neutral oxygen vacancies was 0.8 eV off."}}, "run_times": {"this_property": ["Our DFT code, r²SCAN single point (6 atoms, 75 k-points): 7 s on 4 vCPUs (AMD EPYC).", "Our DFT code, HSE06 single point with band energies (6 atoms, 75 k-points, bands at 5 k-points): 44 s on 16 vCPUs (AMD EPYC).", "Our DFT code, r²SCAN single point with band energies (6 atoms, 147 k-points, bands at 4 k-points): 6 s on 4 vCPUs (AMD EPYC).", "Our DFT code, r²SCAN DFPT Γ-point phonons, permittivity and Born charges with their ground state (6 atoms, 108 k-points, further k-points of its own for the field's response): 16 s on 16 vCPUs (AMD EPYC).", "pydefect, finite-size charge corrections, 16 runs: 2 to 3 s each on 4 vCPUs (AMD EPYC), summing to 38 s.", "Its runs, timed or not, include those on the perfect crystal, and any on an element, but not those behind its hull of competing phases."]}}